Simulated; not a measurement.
{"material": "Rh₂Sn on 4H-SiC(000-1)", "family": "contacts to silicon carbide", "design": {"semiconductor": "4H-SiC", "face": "(000-1)", "contact": "Rh2Sn"}, "name": "Rh₂Sn on 4H-SiC(000-1)", "semiconductor": "4H-SiC", "semiconductor_face": "(000-1)", "contact": "Rh2Sn", "contact_structure": "relaxed from COD 1522864", "contact_space_group": "Pnma", "spin": "none, so any magnetic order is left out", "terminating_element": null, "segregated_element": null, "method": "Periodic cells of alternating semiconductor and contact, each with two interfaces and its own orientation of the contact, which takes the strain. The learned potential PET-MAD chose each cell's endings and arrangement. Our DFT code then relaxed all but the semiconductor's middle in r²SCAN (PAW, 480 eV). A barrier joins r²SCAN's Fermi level to the bulk's HSE06 band edges through the electrostatic potential in that middle, with spin–orbit coupling in the valence edge. It is the named face's, and the interface energy is the mean of that face's and the opposite one's. The interface energy is against the bulk semiconductor and the strained contact, whose strain energy is the learned potential's, at the chemical potentials given, which are in the middle of any range that is left free, and against the pure element for any added atoms. That with no reservoir has each cell at the potentials that favour it least, of those that the two crystals allow. A relaxation has settled once its forces are under 0.12 eV/Å and the next step promises under 0.03 eV, or once they are under 0.35 eV/Å and two steps have gained under 0.03 eV.", "check_against_measurements": {"summary": "This method failed its comparison with measurements on such contacts. Against 8 published barriers of cleanly laid or reacted contacts on bare 6H-SiC, it was 0.39 eV off (root mean square), and 0.18 eV too high on average. Seven more, on oxygen-covered 3C-SiC, were 0.71 eV too low. Over all 15, the difference between two contacts was 0.51 eV off, which is worse than the 0.41 eV of predicting none, and had the right sign in only 12 of 23 pairs that differ by 0.2 eV or more. Most compounds, and interface energies, are unchecked. The calculated gaps are 0.11 to 0.14 eV under the measured ones in Hara's thesis (Kyoto University). So these values are this method's, and aren't known to be a real contact's.", "properties": {}}, "notes": ["on this polar face the barrier is rough, as the potential's slope in the semiconductor's middle is followed in a straight line to the face", "every interface is clean and at 0 K; the search lets the outer 3 to 4 Å of each crystal mix, which for a reactive metal can take up most or all of the contact, as that may be only 11 Å thick", "the search is short and can miss the lowest arrangement, and the barriers have no image lowering or band bending", "the k-mesh is shifted to leave out the zone's centre, so states at a band's very edge aren't sampled; a negative barrier means that the Fermi level lies in the band, and its size is rough", "VASP supplied the band edges' small steps from the k-mesh to the true extrema, and the spin–orbit shift", "the search could add or remove outer atoms, so the element that meets the contact needn't be the one that usually ends this face"], "caution": "Some of these results are doubtful; see the notes after them.", "electron_barrier_eV": 1.04, "hole_barrier_eV": 2.1, "hse06_band_gap_eV": 3.14, "interface_energy_J_per_m2": 0.75, "interface_energy_with_no_reservoir_J_per_m2": 1.47, "values_are": "means over the cells", "cells_without_a_result": 0, "barrier_standard_error_eV": 0.27, "barrier_standard_error_is": "from the 0.27 eV by which such a contact's cells usually scatter", "chemical_potentials_against_the_elements_eV": {"Si": -0.36, "C": -0.36, "Rh": -0.31, "Sn": -0.62}, "cells": [{"contact_face": "(011)", "contact_strains_percent": [1.5, -3.9], "area_angstrom2": 49.2, "formula": "C47Rh28Si56Sn12", "electron_barrier_eV": 1.04, "hole_barrier_eV": 2.1, "interface_energy_J_per_m2": 0.75, "rough_electron_barrier_at_the_opposite_face_eV": 1.7, "k_mesh": [6, 4, 1], "largest_force_eV_per_angstrom": 0.096, "relaxation_settled": true, "thickest_mixed_layer_angstrom": 1.7, "contact_atoms": 40, "contact_atoms_over_3.6_angstrom_from_the_semiconductors": 21, "structure_from_the_learned_potential": {"lattice_angstrom": [[4.614, 2.664, 0.0], [-4.614, 7.991, 0.0], [2.496, -1.173, 35.907]], "species": ["Rh", "Sn", "Sn", "Rh", "Sn", "Sn", "Rh", "Rh", "Si", "Rh", "Rh", "Si", "Si", "Si", "Si", "Si", "Si", "C", "C", "C", "C", "C", "Si", "Si", "Si", "Si", "Si", "Si", "C", "C", "C", "C", "C", "C", "Si", "Si", "Si", "Si", "Si", "Si", "C", "C", "C", "C", "C", "C", "Si", "Si", "Si", "Si", "Si", "Si", "C", "C", "C", "C", "C", "C", "Si", "Si", "Si", "Si", "Si", "Si", "C", "C", "C", "C", "C", "C", "Si", "Si", "Si", "Si", "Si", "Si", "C", "C", "C", "C", "C", "C", "Si", "Si", "Si", "Si", "Si", "Si", "C", "C", "C", "C", "C", "C", "Si", "Si", "Si", "Si", "Si", "Si", "C", "C", "C", "C", "C", "C", "Si", "Si", "Si", "Si", "Si", "Si", "Rh", "Rh", "Rh", "Rh", "Rh", "Rh", "Si", "Sn", "Sn", "Rh", "Rh", "Sn", "Sn", "Rh", "Rh", "Rh", "Rh", "Rh", "Rh", "Rh", "Rh", "Sn", "Sn", "Sn", "Sn", "Rh", "Rh", "Rh", "Rh", "Rh", "Rh"], "cartesian_positions_angstrom": [[2.282, 3.04, -14.841], [-2.303, 5.791, -14.782], [-0.062, 1.705, -14.324], [0.061, 6.939, -14.396], [-1.509, 9.025, -13.268], [0.862, 4.642, -13.203], [-1.653, 3.708, -13.103], [-3.671, 7.462, -13.034], [1.068, 7.751, -12.474], [-1.211, 6.406, -11.987], [3.146, 3.583, -11.986], [-1.401, 2.944, -10.799], [-4.298, 7.983, -10.77], [-1.427, 8.073, -10.301], [0.124, 5.389, -10.303], [-3.024, 5.359, -10.25], [1.893, 2.872, -10.124], [0.115, 3.595, -9.816], [1.636, 0.975, -9.801], [1.688, 6.22, -9.736], [0.077, 9.009, -9.731], [-1.46, 6.265, -9.711], [-0.01, 3.55, -7.912], [-3.082, 8.878, -7.904], [2.972, 3.495, -7.938], [1.585, 6.21, -7.851], [0.016, 8.925, -7.848], [-1.503, 6.239, -7.823], [-0.045, 1.754, -7.332], [0.038, 7.126, -7.254], [-3.058, 7.119, -7.241], [-1.518, 4.451, -7.243], [1.509, 4.44, -7.23], [-1.552, 9.748, -7.226], [-1.544, 9.769, -5.344], [-0.017, 1.768, -5.387], [0.014, 7.113, -5.348], [-3.07, 7.114, -5.345], [1.534, 4.436, -5.347], [-1.527, 4.441, -5.346], [0.004, 8.885, -4.719], [1.527, 0.894, -4.727], [1.544, 6.218, -4.72], [-1.53, 6.221, -4.723], [3.073, 3.552, -4.722], [-0.001, 3.541, -4.727], [0.0, 8.879, -2.832], [1.538, 0.888, -2.832], [1.538, 6.215, -2.832], [-1.538, 6.215, -2.832], [3.076, 3.552, -2.832], [0.0, 3.552, -2.832], [-3.076, 5.327, -2.209], [-1.538, 7.991, -2.209], [-1.538, 2.664, -2.209], [0.0, 5.327, -2.209], [0.0, 0.0, -2.209], [1.538, 2.664, -2.209], [-3.076, 5.327, -0.315], [-1.538, 7.991, -0.315], [-1.538, 2.664, -0.315], [0.0, 5.327, -0.315], [0.0, 0.0, -0.315], [1.538, 2.664, -0.315], [0.0, 8.879, 0.315], [1.538, 0.888, 0.315], [1.538, 6.215, 0.315], [-1.538, 6.215, 0.315], [3.076, 3.552, 0.315], [0.0, 3.552, 0.315], [0.0, 8.879, 2.203], [1.538, 0.888, 2.203], [1.538, 6.215, 2.203], [-1.538, 6.215, 2.203], [3.076, 3.552, 2.203], [0.0, 3.552, 2.203], [-1.538, 9.767, 2.826], [0.0, 1.776, 2.826], [0.0, 7.103, 2.826], [-3.076, 7.103, 2.826], [1.538, 4.44, 2.826], [-1.538, 4.44, 2.826], [-1.537, 9.766, 4.714], [0.004, 1.776, 4.714], [-0.002, 7.101, 4.714], [-3.076, 7.103, 4.715], [1.538, 4.441, 4.713], [-1.54, 4.439, 4.713], [-0.0, 8.876, 5.356], [1.542, 0.886, 5.363], [1.536, 6.216, 5.359], [-1.542, 6.213, 5.357], [3.079, 3.554, 5.35], [-0.001, 3.552, 5.354], [3.08, 3.556, 7.221], [-0.007, 3.555, 7.23], [0.004, 8.869, 7.233], [-1.544, 6.209, 7.236], [-3.066, 8.873, 7.245], [1.532, 6.216, 7.238], [-0.001, 10.649, 7.858], [1.54, 2.674, 7.847], [3.072, 5.327, 7.866], [-0.009, 5.326, 7.87], [-1.525, 7.978, 7.883], [-3.077, 5.324, 7.888], [-4.601, 7.98, 9.725], [1.559, 2.716, 9.702], [3.05, 5.333, 9.745], [-0.021, 5.359, 9.749], [-1.454, 7.935, 9.773], [1.491, 7.968, 9.781], [-3.046, 8.91, 11.112], [0.016, 3.538, 11.201], [3.098, 3.54, 11.198], [1.531, 6.183, 11.207], [-0.005, 8.952, 11.229], [-1.58, 6.155, 11.251], [1.528, 2.614, 12.869], [-2.911, 7.8, 13.487], [0.141, 5.104, 13.522], [-1.042, 9.89, 13.71], [2.406, 6.573, 13.699], [0.513, 7.973, 14.896], [3.448, 4.363, 14.736], [1.202, 2.935, 15.082], [-1.621, 6.329, 15.161], [-3.975, 7.978, 15.942], [1.035, 5.542, 16.053], [-1.109, 3.897, 16.319], [-1.519, 8.993, 16.318], [2.945, 3.834, 17.346], [1.249, 8.071, 17.478], [0.887, 2.132, 17.588], [-1.002, 6.581, 17.688], [-0.381, 9.839, 18.557], [2.456, 6.046, 18.788], [0.366, 4.482, 18.577], [-2.572, 8.224, 19.024], [-0.129, 1.847, 20.016], [0.062, 7.195, 20.137], [-2.173, 5.718, 20.17], [2.283, 2.994, 20.214]]}, "structure_relaxed_in_r2scan": {"lattice_angstrom": [[4.614, 2.664, 0.0], [-4.614, 7.991, 0.0], [2.457, -1.237, 35.909]], "species": ["Rh", "Sn", "Sn", "Rh", "Sn", "Sn", "Rh", "Rh", "Si", "Rh", "Rh", "Si", "Si", "Si", "Si", "Si", "Si", "C", "C", "C", "C", "C", "Si", "Si", "Si", "Si", "Si", "Si", "C", "C", "C", "C", "C", "C", "Si", "Si", "Si", "Si", "Si", "Si", "C", "C", "C", "C", "C", "C", "Si", "Si", "Si", "Si", "Si", "Si", "C", "C", "C", "C", "C", "C", "Si", "Si", "Si", "Si", "Si", "Si", "C", "C", "C", "C", "C", "C", "Si", "Si", "Si", "Si", "Si", "Si", "C", "C", "C", "C", "C", "C", "Si", "Si", "Si", "Si", "Si", "Si", "C", "C", "C", "C", "C", "C", "Si", "Si", "Si", "Si", "Si", "Si", "C", "C", "C", "C", "C", "C", "Si", "Si", "Si", "Si", "Si", "Si", "Rh", "Rh", "Rh", "Rh", "Rh", "Rh", "Si", "Sn", "Sn", "Rh", "Rh", "Sn", "Sn", "Rh", "Rh", "Rh", "Rh", "Rh", "Rh", "Rh", "Rh", "Sn", "Sn", "Sn", "Sn", "Rh", "Rh", "Rh", "Rh", "Rh", "Rh"], "cartesian_positions_angstrom": [[2.38, 3.097, -14.829], [-2.286, 5.823, -14.777], [0.004, 1.742, -14.306], [0.083, 6.944, -14.453], [-1.492, 9.032, -13.271], [0.9, 4.663, -13.188], [-1.62, 3.716, -13.152], [-3.663, 7.471, -13.072], [1.07, 7.724, -12.467], [-1.117, 6.474, -12.034], [3.162, 3.592, -11.981], [-1.395, 2.952, -10.82], [-4.286, 7.985, -10.791], [-1.428, 8.066, -10.301], [0.119, 5.387, -10.307], [-3.049, 5.346, -10.261], [1.904, 2.877, -10.126], [0.115, 3.594, -9.806], [1.641, 0.974, -9.792], [1.684, 6.212, -9.734], [0.07, 9.009, -9.729], [-1.475, 6.251, -9.728], [-0.018, 3.547, -7.911], [-3.085, 8.87, -7.902], [2.958, 3.484, -7.921], [1.576, 6.196, -7.856], [0.003, 8.924, -7.852], [-1.518, 6.228, -7.832], [-0.051, 1.747, -7.326], [0.024, 7.119, -7.258], [-3.065, 7.111, -7.233], [-1.529, 4.445, -7.237], [1.498, 4.434, -7.213], [-1.56, 9.738, -7.207], [-1.549, 9.76, -5.341], [-0.023, 1.764, -5.387], [0.01, 7.109, -5.356], [-3.074, 7.108, -5.345], [1.524, 4.434, -5.345], [-1.534, 4.438, -5.348], [0.0, 8.88, -4.713], [1.522, 0.889, -4.719], [1.539, 6.215, -4.714], [-1.532, 6.218, -4.719], [3.066, 3.548, -4.717], [-0.008, 3.538, -4.719], [0.0, 8.879, -2.832], [1.538, 0.888, -2.832], [1.538, 6.215, -2.832], [-1.538, 6.215, -2.832], [3.076, 3.552, -2.832], [0.0, 3.552, -2.832], [-3.076, 5.327, -2.209], [-1.538, 7.991, -2.209], [-1.538, 2.664, -2.209], [0.0, 5.327, -2.209], [0.0, 0.0, -2.209], [1.538, 2.664, -2.209], [-3.076, 5.327, -0.315], [-1.538, 7.991, -0.315], [-1.538, 2.664, -0.315], [0.0, 5.327, -0.315], [0.0, 0.0, -0.315], [1.538, 2.664, -0.315], [0.0, 8.879, 0.315], [1.538, 0.888, 0.315], [1.538, 6.215, 0.315], [-1.538, 6.215, 0.315], [3.076, 3.552, 0.315], [0.0, 3.552, 0.315], [0.0, 8.879, 2.203], [1.538, 0.888, 2.203], [1.538, 6.215, 2.203], [-1.538, 6.215, 2.203], [3.076, 3.552, 2.203], [0.0, 3.552, 2.203], [-1.538, 9.767, 2.826], [0.0, 1.776, 2.826], [0.0, 7.103, 2.826], [-3.076, 7.103, 2.826], [1.538, 4.44, 2.826], [-1.538, 4.44, 2.826], [-1.536, 9.766, 4.719], [0.003, 1.777, 4.72], [-0.002, 7.103, 4.72], [-3.076, 7.104, 4.722], [1.537, 4.443, 4.718], [-1.54, 4.44, 4.72], [0.001, 8.878, 5.355], [1.542, 0.889, 5.361], [1.536, 6.218, 5.356], [-1.541, 6.215, 5.356], [3.076, 3.553, 5.346], [-0.0, 3.554, 5.352], [3.075, 3.56, 7.227], [-0.007, 3.56, 7.24], [0.001, 8.872, 7.244], [-1.543, 6.213, 7.248], [-3.066, 8.878, 7.256], [1.533, 6.222, 7.246], [-0.004, 10.655, 7.845], [1.538, 2.678, 7.853], [3.073, 5.329, 7.855], [-0.006, 5.332, 7.867], [-1.529, 7.981, 7.884], [-3.078, 5.331, 7.885], [-4.616, 8.0, 9.709], [1.543, 2.73, 9.725], [3.046, 5.334, 9.736], [-0.01, 5.366, 9.751], [-1.481, 7.946, 9.783], [1.47, 7.98, 9.784], [-3.085, 8.914, 11.128], [-0.025, 3.572, 11.222], [3.097, 3.56, 11.201], [1.543, 6.196, 11.201], [-0.032, 8.988, 11.204], [-1.586, 6.15, 11.248], [1.528, 2.644, 12.819], [-2.93, 7.798, 13.458], [0.152, 5.13, 13.482], [-1.039, 9.872, 13.699], [2.448, 6.531, 13.693], [0.542, 7.965, 14.881], [3.449, 4.328, 14.764], [1.192, 2.912, 15.051], [-1.605, 6.342, 15.123], [-3.955, 7.983, 15.92], [1.059, 5.539, 16.018], [-1.083, 3.907, 16.316], [-1.497, 8.984, 16.335], [2.982, 3.824, 17.364], [1.234, 8.085, 17.459], [0.926, 2.116, 17.577], [-0.977, 6.552, 17.663], [-0.391, 9.817, 18.591], [2.458, 6.051, 18.742], [0.399, 4.46, 18.587], [-2.558, 8.175, 19.024], [-0.146, 1.827, 19.951], [0.041, 7.221, 20.129], [-2.164, 5.672, 20.134], [2.293, 2.943, 20.243]]}}], "notes_on_the_results": {"notes": ["in its cell the two crystals have mixed, so the interface isn't abrupt: the barrier there is that of the mixed layer found, and not of the contact's own crystal and face, and the interface energy includes the heat of that reaction, as far as this thin cell and short search let it go", "the search could add or remove atoms at the chemical potentials given, as if from a reservoir, and the interface energy includes what that gained; had the two crystals been their only source, with pure elements left over, the same cells would give 1.47 J/m², or less if those elements reacted in turn"]}, "run_times": ["structure search with the learned potential PET-MAD, 2 runs (143 to 195 atoms): 972 to 1,504 s each on 16 vCPUs (AMD EPYC).", "r²SCAN relaxation in our DFT code (143 atoms): 206 s on 16 vCPUs (Intel Xeon).", "r²SCAN single point in our DFT code (143 atoms): 505 s on 16 vCPUs (AMD EPYC)."]}